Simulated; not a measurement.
{"property": "capture of carriers at a defect's level", "host": "wurtzite AlN", "formula": "AlN", "space_group": "P6_3mc", "defect": "S on a site of N next to Y on a site of Al", "symbol": "S_N–Y_Al", "level": "(+1/0)", "series": ["Capture at the levels of S_N–Y_Al in wurtzite AlN", "Capture at the (+1/0) level of S_N in wurtzite AlN, alone and with a neighbouring defect", "Capture at the (+1/0) level of Y_Al in wurtzite AlN, alone and with a neighbouring defect"], "method": "Every value is calculated by DFT, and not measured, in our plane-wave PAW DFT code. Each is under its method's name: the screened hybrid HSE06; DD-r²SCAN, which is r²SCAN with a share of 1/ε∞ = 0.236 of unscreened exact exchange; the middle-range hybrid HISS; or plain r²SCAN, whose gap is too narrow. The cell has 160 sites, on r²SCAN's lattice, with one mean-value k-point and smooth cutoffs centred on 480 eV (HSE06 and HISS) and 510 eV (DD-r²SCAN and r²SCAN). Each charge's start came from a search of many sites, shapes and spins in r²SCAN and HSE06, on an earlier build. HSE06 relaxed those starts. To find two states that a downhill path joins, one charge's structure is then given the other charge and relaxed. Each method relaxed both states at those spins, and followed each along the line through the minima, with closed shells kept unpolarised. Lower electronic states were searched for at both minima's structures, and not at the other points. The points take a looser SCF tolerance than the default, which moved a test's energy by under 0.2 meV. Where the carrier leaves its orbital on the defect, the difference of the two curves is extended as a straight line. Levels have Kumagai and Oba's correction (Phys. Rev. B 89, 195205), and count from that method's own band edges. The ions beyond the cell are added, as a second vibration that a point charge displaces, to the relaxation energies, Huang–Rhys factors, light, barriers and cross-sections. Cross-sections follow Alkauskas, Yan and Van de Walle (Phys. Rev. B 90, 075202), on each method's anharmonic curves. All take HSE06's electron–phonon coupling with the bands within 26 meV of the edge, uncorrected for the cell's charge, and a point charge's Sommerfeld factor at HSE06's harmonic mean mass. That analysis is by our own code. There is no spin–orbit coupling, dispersion term, vibrational entropy or narrowing of the gap by vibrations.", "lab_check": {"result": "This kind missed most of the marks that were set before it was compared with measurements. Only its levels passed. The figures are HSE06's, mostly for Si, Ge and GaN, and no gate oxide or silicon nitride was checked.", "levels": "Passed in HSE06 and DD-r²SCAN, and missed in the other two. 55 of 57 were found, and missed by 0.13 eV on average (10% of the gap), and by up to 0.67. DD-r²SCAN's missed by 0.13, HISS's by 0.18 and r²SCAN's by 0.28. Differences within a host missed by 0.14 eV, which is 90% of their mean size, though those over 0.2 eV had the right sign in 93% of pairs. The only three in oxides (Ga₂O₃ and ZnO) were all about 0.4 eV too shallow (34 to 71% of their depth). HSE06's gaps of GaN and AlN are 8% too narrow, and the other hybrids' 5 to 16% too wide. Oxides' gaps may be further off.", "relaxation_energies": "Missed. 20 were too large by 0.17 eV on average (53% of the measured mean), as an offset and not a factor, and the other hybrids' were larger still. In GaN about 0.07 eV of that comes from how the measured ones are defined. Changes within a host were good to 28%, and those over 0.1 eV had the right sign in 96% of pairs. Ten phonon energies were 37% too low, largely as they leave out the ions beyond the cell.", "light": "Missed. All 16 energies were too low, by 0.45 eV on average (17%; DD-r²SCAN's missed by 12% and HISS's by 11%) and by up to 1.3 in ZnO, though changes over 0.2 eV within a host all had the right sign. Ten widths in GaN were within 11% on average, but their order was unreliable.", "cross_sections": "Missed badly. 30 of 44 got a value. The 16 that release under three times their relaxation energy were off by a median factor of 10, and by up to 10⁵. The other 14 were off by a median factor of about 6,000, and by up to 10¹⁰ or more, nearly all too low, as were all 7 at attractive centres.", "barriers": "Missed. The cross-sections' own had a value for only 11, which missed by 0.02 eV on average, or as much as their size. Of the 16 classical barriers on the curves, 8 were under 0.1 eV, and the rest were 0.12 to 2.3 eV. So a high barrier or a small cross-section here doesn't show that the real capture is slow."}, "known_error": "A random sample, of 69 levels of 25 defects, was repeated in HSE06 in a cell about twice as large, at one k-point. In gaps over 2 eV the levels moved by 0.3% of the gap on average, the relaxation energies by 1.5% of their mean and the barriers by 5% of theirs. In narrower gaps those were 1.3%, 7% and 27%, the last mostly in a few cases. Cross-sections typically moved under twofold, but at worst by over 10⁵ (in Ge). By the later, fuller set of those repeats, about one in nine distances between the minima, and one in seven Huang–Rhys factors, moved by 10% or more. Searching 26 crossings in all coordinates changed their barriers by about 20% of their mean, and lowered 5 by over 0.1 eV. In a small cell, VASP's HSE06 repeated 172 sums of the two relaxation energies to 0.3% of their mean in the wider gaps, and to 0.5% in the narrower. In one more it ended in another electronic state, and was 55% higher. A barrier that rests on an extended curve is rough. Searching 61 defects again, with three times the random moves, found a lower state at 7 of their 183 stable charges (4%).", "definitions": "Q is the mass-weighted distance along the straight line from the higher charge's minimum (x = 0) to the lower's (x = 1). A charge's relaxation energy is its energy at the other's structure above its own minimum. Its phonon energy is from the cell's curvature along Q about that minimum, and its Huang–Rhys factor counts the phonons in its relaxation. A barrier on the curves is the least classical energy at which the two states meet, with the carrier at its band's edge. Tunnelling or a crossing off the line can make a real activation energy far lower, and a repulsive centre's field adds to it. Marcus's is (released − λ)²/4λ, for the mean relaxation energy λ, where the two are within twofold. A capture is inverted if it releases more than the final charge's relaxation energy. Light's energies are vertical ones, between the level and that band's edge. They're given where they lie in the gap and both charges keep the carrier on the defect, and don't show that it glows. A width is at half height, for a Gaussian. It takes one vibration along the line for all those in the cell, and so is narrower than they would give wherever soft and stiff ones both take part. A cross-section is for direct capture by many phonons alone, into one final structure, and is the coefficient over √(3kT/m), with the density-of-states mass. It leaves out capture through excited or hydrogen-like states, other vibrations, Auger capture and light, so a real one can be far larger. The carrier is taken to be in its band, though many oxides trap holes by themselves. A host's atom between the sites, with an empty site beside it, has sometimes just swung aside by about 1 Å, with its bonds whole. A small v is a vacancy.", "notes_with_values_in_HSE06_unless_they_name_another_method": ["Some of these results are doubtful; see the notes after them."], "band_gap_eV": {"HSE06": 5.59, "DD-r²SCAN": 6.65, "HISS": 6.62, "r²SCAN": 4.91}, "level_above_valence_band_eV": {"HSE06": 5.04, "DD-r²SCAN": 5.61, "HISS": 5.65, "r²SCAN": 4.46}, "distance_between_the_minima_u½Å": {"HSE06": 1.32, "DD-r²SCAN": 1.51, "HISS": 1.37, "r²SCAN": 1.47}, "longest_move_of_an_atom_Å": {"HSE06": 0.1, "DD-r²SCAN": 0.11, "HISS": 0.11, "r²SCAN": 0.11}, "part_of_each_relaxation_energy_from_ions_beyond_the_cell_eV": 0.2, "states": [{"charge": 1, "net_spin_μB": 0, "structure_in_HSE06": "One Y lies 0.48 Å from a 4-fold site of Al, with 4 N at 2.13 to 2.48 Å and 1 S at 2.50 Å. One S lies on a 4-fold site of N, with 3 Al at 2.20 Å and 1 Y at 2.50 Å. Those two atoms are 2.50 Å apart.", "relaxation_energy_eV": {"HSE06": 0.59, "DD-r²SCAN": 0.72, "HISS": 0.65, "r²SCAN": 0.67}, "phonon_energy_meV": {"HSE06": 44, "DD-r²SCAN": 44, "HISS": 45, "r²SCAN": 43}, "Huang_Rhys_factor": {"HSE06": 11.0, "DD-r²SCAN": 14.0, "HISS": 12.0, "r²SCAN": 13.0}}, {"charge": 0, "net_spin_μB": 1, "structure_in_HSE06": "One Y lies 0.51 Å from a 4-fold site of Al, with 4 N at 2.15 to 2.51 Å and 1 S at 2.49 Å. One S lies on a 4-fold site of N, with 3 Al at 2.17 to 2.18 Å and 1 Y at 2.49 Å. Those two atoms are 2.49 Å apart.", "relaxation_energy_eV": {"HSE06": 0.51, "DD-r²SCAN": 0.58, "HISS": 0.56, "r²SCAN": 0.53}, "phonon_energy_meV": {"HSE06": 40, "DD-r²SCAN": 39, "HISS": 41, "r²SCAN": 38}, "Huang_Rhys_factor": {"HSE06": 9.6, "DD-r²SCAN": 11.0, "HISS": 10.0, "r²SCAN": 10.0}}], "electron_capture": {"reaction": "S_N–Y_Al(+1) + e⁻ → S_N–Y_Al(0)", "centre": "attractive", "energy_released_eV": {"HSE06": 0.56, "DD-r²SCAN": 1.04, "HISS": 0.96, "r²SCAN": 0.45}, "barrier_rests_on_an_extended_curve_in": "HSE06, DD-r²SCAN, HISS and r²SCAN", "barrier_on_the_curves_eV": {"HSE06": 0.0, "DD-r²SCAN": 0.09, "HISS": 0.07, "r²SCAN": 0.01}, "Marcus's_barrier_eV": {"HSE06": 0.0, "DD-r²SCAN": 0.06, "HISS": 0.05, "r²SCAN": 0.01}, "emitted_light_eV": {"DD-r²SCAN": 0.46, "HISS": 0.41}, "absorbed_light_that_frees_the_carrier_eV": {"HSE06": 1.15, "DD-r²SCAN": 1.75, "HISS": 1.61, "r²SCAN": 1.11}, "direct_multiphonon_cross_section_at_300_K_cm²": {"HSE06": 1.4e-14, "DD-r²SCAN": 3.1e-15, "HISS": 3.7e-15, "r²SCAN": 1.4e-14}, "its_range_among_the_hybrids_in_decades": 0.7, "in_HSE06": {"coupling_eV_per_u½Å": 0.021, "coupling_taken_at": "S_N–Y_Al(0)", "Sommerfeld_factor_at_300_K": 11.0, "coefficient_at_300_K_cm³_per_s": 3e-07, "cross_section_cm²": {"150 K": 2.8e-14, "450 K": 9e-15}, "its_activation_energy_near_300_K_eV": -0.03}}, "hole_capture": {"reaction": "S_N–Y_Al(0) + h⁺ → S_N–Y_Al(+1)", "centre": "neutral", "energy_released_eV": {"HSE06": 5.04, "DD-r²SCAN": 5.61, "HISS": 5.65, "r²SCAN": 4.46}, "barrier_on_the_curves_eV": {"HSE06": "over 2.5", "DD-r²SCAN": "over 2.5", "HISS": "over 2.5", "r²SCAN": "over 2.5"}, "Marcus's_barrier_eV": {"HSE06": "over 2.5", "DD-r²SCAN": "over 2.5", "HISS": "over 2.5", "r²SCAN": "over 2.5"}, "emitted_light_eV": {"HSE06": 4.45, "DD-r²SCAN": 4.89, "HISS": 5.01, "r²SCAN": 3.79}, "its_width_at_0_K_eV": {"HSE06": 0.47, "DD-r²SCAN": 0.51, "HISS": 0.5, "r²SCAN": 0.5}, "absorbed_light_that_frees_the_carrier_eV": {"HSE06": 5.55, "DD-r²SCAN": 6.19, "HISS": 6.21}, "doubts_on_the_cross_section": "In HSE06 the capture releases over three times its relaxation energy, where one vibration gives far too little, and other routes usually take over. The coupling along the line is very weak, as it is where symmetry forbids it, so other vibrations, or a band just past the edge, may carry the capture.", "direct_multiphonon_cross_section_at_300_K_cm²": {"HSE06": "under 1e-24", "DD-r²SCAN": "under 1e-24", "HISS": "under 1e-24", "r²SCAN": "under 1e-24"}, "in_HSE06": {"coupling_eV_per_u½Å": 0.0002, "coupling_taken_at": "S_N–Y_Al(+1)", "Sommerfeld_factor_at_300_K": 1.0}}, "agreement_between_methods": {"the_level_lies": {"in the gap's upper half": "HSE06, DD-r²SCAN, HISS and r²SCAN"}, "the_lower_barrier_on_the_curves_is": {"the electron's": "HSE06, DD-r²SCAN, HISS and r²SCAN"}, "the_electron's_capture_is": {"inverted": "HSE06, DD-r²SCAN and HISS", "not inverted": "r²SCAN"}, "the_hole's_capture_is": {"inverted": "HSE06, DD-r²SCAN, HISS and r²SCAN"}, "range_of_λ_among_the_hybrids_as_percent_of_its_mean": 16}, "atoms_in_HSE06": {"orbital_that_takes_the_carrier": "By Löwdin's projections at x = 0.5 and one k-point, which can make like atoms differ, it has 57% on Y1 (mostly d), and 4% on the half of the atoms that is furthest from the defect.", "bonds_and_near_distances_that_change_most_Å_from_+1_to_0": ["N2–Y1 2.133 → 2.226", "N4–Al7 1.978 → 1.940", "N4–Y1 2.476 → 2.508", "Al5–N5 1.860 → 1.892", "Al6–N6 1.865 → 1.895", "Al4–N1 1.879 → 1.854"], "columns": "atom | place at x = 0, in Å from the defect's middle | move to x = 1, in Å | moments at x = 0 and 1, in μB | Bader charges likewise", "nearest_atoms": ["Y1 | 0.00 0.00 -1.25 | 0.08 0.06 -0.01 | 0.00 0.36 | 1.97 1.66", "S1 | 0.00 0.00 1.25 | -0.01 -0.01 -0.03 | 0.00 0.09 | -1.64 -1.74", "N1 | 1.83 -1.07 -1.48 | 0.04 -0.06 -0.04 | 0.00 0.02 | -2.34 -2.39", "N2 | -1.83 -1.07 -1.48 | 0.01 0.00 0.01 | 0.00 0.03 | -2.34 -2.39", "N3 | 0.00 2.13 -1.48 | -0.03 0.06 -0.04 | 0.00 0.01 | -2.34 -2.39", "Al1 | 1.83 -1.07 1.84 | -0.02 0.02 -0.01 | 0.00 0.02 | 2.46 2.46", "Al2 | -1.83 -1.07 1.84 | 0.02 0.01 0.00 | 0.00 0.02 | 2.46 2.46", "Al3 | 0.00 2.12 1.84 | 0.00 -0.03 0.00 | 0.00 0.02 | 2.46 2.46", "N4 | 0.00 0.00 -3.72 | 0.00 0.00 -0.04 | 0.00 0.02 | -2.44 -2.47", "Al4 | 1.67 -0.98 -3.35 | -0.01 0.00 -0.01 | 0.00 0.02 | 2.48 2.47", "Al5 | 3.18 -0.03 -0.78 | -0.05 0.01 0.02 | 0.00 0.06 | 2.48 2.47", "Al6 | 1.58 2.78 -0.78 | -0.02 -0.05 0.02 | 0.00 0.06 | 2.48 2.47", "Al7 | 0.00 -0.01 -5.70 | 0.00 0.00 -0.01 | 0.00 0.01 | 2.48 2.48", "N5 | 4.71 -0.91 -1.36 | -0.01 0.01 0.01 | 0.00 0.00 | -2.48 -2.48", "N6 | 1.58 4.55 -1.35 | 0.00 -0.02 0.01 | 0.00 0.00 | -2.48 -2.48"]}, "curves_in_HSE06": {"columns": "x | Q in u½Å | the cell's energy in eV above its own minimum, of S_N–Y_Al(+1) | of S_N–Y_Al(0). Brackets mark a point that the curve leaves out, as one charge's electrons are changing their state there or before it, and a dash one that wasn't obtained.", "points": ["-2.49 | -3.30 | 2.607 | –", "-1.84 | -2.44 | 1.406 | –", "-1.22 | -1.61 | 0.605 | –", "-0.60 | -0.79 | 0.143 | (0.646)", "0.00 | 0.00 | 0.000 | 0.312", "0.25 | 0.33 | 0.025 | 0.182", "0.50 | 0.66 | 0.098 | 0.082", "0.75 | 0.99 | 0.220 | 0.021", "1.00 | 1.32 | 0.390 | 0.000", "1.65 | 2.19 | 1.054 | 0.143", "2.34 | 3.09 | 2.082 | 0.605", "3.02 | 4.00 | 3.452 | 1.406", "3.73 | 4.94 | 5.224 | 2.605"]}, "host_crystal": {"primitive_cell_Å": ["3.1071 0.0000 0.0000", "-1.5536 2.6908 0.0000", "0.0000 0.0000 4.9789"], "supercell_matrix": [[-4, 0, 0], [1, -2, 2], [2, 5, 0]], "nearest_image_Å": 12.4, "means_over_directions_in_r²SCAN": {"optical_permittivity": 4.24, "static_permittivity": 8.23, "mean_longitudinal_optical_phonon_meV": 113}, "masses_of_one_band_and_valley_in_HSE06": {"electron": {"density_of_states": 0.3, "harmonic_mean": 0.3}, "hole": {"density_of_states": 1.6, "harmonic_mean": 0.64}}}, "notes_on_the_results": {"notes_with_values_in_HSE06_unless_they_name_another_method": ["In the search for starts this pair at +1 and 0 lay above its separated parts at every Fermi level, so there it isn't bound, and would last only while they can't move.", "In DD-r²SCAN, HISS and r²SCAN the carrier changes its orbital on the defect between the minima. The curves keep to one orbital, so barriers beyond that change are less sure."]}, "run_times": ["HSE06 relaxation and search for lower electronic states in our DFT code, 3 runs (160 atoms): 16 to 21 s each on one H100.", "HSE06 in our DFT code: both charges' relaxations, the points of both curves, and the searches for lower electronic states (160 atoms): 139 s on one H100.", "HSE06 relaxation of the perfect supercell, and band edges in the primitive cell, in our DFT code (160 atoms): 16 s on one H200.", "HSE06 electron–phonon couplings with the band edges in our DFT code (160 atoms): 92 s on one H100.", "DD-r²SCAN in our DFT code: both charges' relaxations, the points of both curves, and the searches for lower electronic states (160 atoms): 177 s on one H100.", "DD-r²SCAN relaxation of the perfect supercell, and band edges in the primitive cell, in our DFT code (160 atoms): 17 s on one H200.", "HISS in our DFT code: both charges' relaxations, the points of both curves, and the searches for lower electronic states (160 atoms): 226 s on one H100.", "HISS relaxation of the perfect supercell, and band edges in the primitive cell, in our DFT code (160 atoms): 34 s on one H200.", "r²SCAN in our DFT code: both charges' relaxations, the points of both curves, and the searches for lower electronic states (160 atoms): 692 s on 32 vCPUs (AMD EPYC 9755).", "r²SCAN relaxation of the perfect supercell, and band edges in the primitive cell, in our DFT code (160 atoms): 12 s on one H200."]}